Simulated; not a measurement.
{"formula": "BaSr3Zr4O12", "space_group": "Pm", "property": "Seebeck coefficient against doping and temperature", "of": {"carriers": "electrons"}, "method": {"name": "Boltzmann equation at a constant relaxation time, on r²SCAN's bands with spin–orbit coupling", "program": "The DFT code and BoltzTraP2 26.3.1", "known_error": "In our only tests with gaps over 1 eV in r²SCAN, on three oxides and TiCoSb, whose gaps reach 2.2 eV, it fell short of all 14 measured coefficients, typically by a third. Our checks add no k-points between the lines that a note describes, so a value can occasionally be off by several times what they show, above all where many bands cross near an edge, as in a supercell."}, "notes": ["Each mass is that of one parabolic band with as many electrons and the same conductivity or Seebeck coefficient.", "The values without an axis are for grains of all orientations side by side. In so low a symmetry the axes are the conductivity's principal ones, which are found anew at each doping and temperature.", "While one sign of carrier conducts, the coefficient depends on how the relaxation time changes with energy, and not on its length. The second set of values has scattering in proportion to the density of states, which in doped crystals missed measurements by more, nearly always falling short, and sometimes had the wrong sign.", "Doping only moves the Fermi level in the static crystal's bands, which is crude at 10²¹ per cm³. Phonon drag and polarons are left out, and whether the crystal can be so doped or so heated isn't calculated.", "The remaining notes are on the crystal's structure and ground state.", "The gap in r²SCAN is typically 20 to 30% too narrow, by our tests."], "caution": "Some of these results are doubtful; see the notes after them.", "values": {"net_doping_per_cm3": [1e+18, 1e+19, 1e+20, 1e+21], "seebeck_coefficient_microvolt_per_K": {"300 K": [-498, -305, -151, -62], "600 K": [-638, -441, -257, -113], "900 K": [-712, -514, -322, -152]}, "seebeck_coefficient_with_scattering_by_density_of_states_microvolt_per_K": {"300 K": [-417, -224, -71, -30], "600 K": [-531, -335, -158, -63], "900 K": [-609, -412, -225, -94]}, "seebeck_coefficient_by_axis_microvolt_per_K": {"best conducting": {"300 K": [-493, -300, -144, -62], "600 K": [-629, -432, -249, -110], "900 K": [-704, -506, -314, -147]}, "second": {"300 K": [-490, -296, -139, -55], "600 K": [-621, -424, -241, -106], "900 K": [-697, -500, -308, -146]}, "third": {"300 K": [-542, -352, -201, -71], "600 K": [-690, -492, -300, -126], "900 K": [-748, -549, -352, -165]}}, "conductivity_over_relaxation_time_1e18_per_ohm_m_s": {"300 K": [0.038, 0.38, 3.6, 34], "600 K": [0.036, 0.36, 3.5, 33], "900 K": [0.034, 0.34, 3.4, 33]}, "conductivity_over_relaxation_time_by_axis_1e18_per_ohm_m_s": {"best conducting": {"300 K": [0.052, 0.52, 4.8, 41], "600 K": [0.046, 0.46, 4.4, 40], "900 K": [0.042, 0.42, 4.2, 39]}, "second": {"300 K": [0.048, 0.47, 4.3, 33], "600 K": [0.04, 0.4, 3.8, 32], "900 K": [0.036, 0.36, 3.5, 31]}, "third": {"300 K": [0.014, 0.15, 1.8, 29], "600 K": [0.021, 0.21, 2.3, 28], "900 K": [0.025, 0.25, 2.5, 28]}}, "fermi_level_above_the_conduction_band_bottom_eV": {"300 K": [-0.08, -0.02, 0.07, 0.24], "600 K": [-0.23, -0.11, 0.02, 0.22], "900 K": [-0.41, -0.23, -0.04, 0.2]}, "conductivity_mass_in_electron_masses": {"300 K": [0.74, 0.74, 0.78, 0.82], "600 K": [0.79, 0.79, 0.8, 0.84], "900 K": [0.82, 0.82, 0.83, 0.86]}, "seebeck_mass_in_electron_masses": {"300 K": [1.0, 1.1, 1.3, 2.1], "600 K": [1.5, 1.5, 1.7, 2.1], "900 K": [1.8, 1.8, 1.9, 2.1]}, "highest_power_factor_over_relaxation_time_1e10_W_per_m_K2_s": {"300 K": 13, "600 K": 43, "900 K": 75}, "doping_at_that_power_factor_per_cm3": {"300 K": 7e+20, "600 K": 1e+21, "900 K": 1e+21}, "seebeck_coefficient_at_that_power_factor_microvolt_per_K": {"300 K": -73, "600 K": -113, "900 K": -152}, "with_a_coefficient_of_at_least_100_microvolt_per_K": {"highest_power_factor_over_relaxation_time_1e10_W_per_m_K2_s": {"300 K": 12}, "doping_at_that_power_factor_per_cm3": {"300 K": 3e+20}, "seebeck_coefficient_at_that_power_factor_microvolt_per_K": {"300 K": -101}}, "gap_of_these_bands_eV": 4.12}, "structure": {"cell": {"a": 5.845, "b": 8.259, "c": 5.862, "beta": 90.18}, "sites": [["Ba", "1a", 0.0002, 0, 0.0014], ["Sr", "1a", 0.4896, 0, 0.4873], ["Sr", "1b", 0.4981, 0.5, 0.5337], ["Sr", "1b", 0.9905, 0.5, 0.0411], ["Zr", "2c", 0.4952, 0.2531, 0.0117], ["Zr", "2c", 0.9963, 0.2524, 0.5154], ["O", "1a", 0.5437, 0, 0.0366], ["O", "1a", 0.9279, 0, 0.5099], ["O", "1b", 0.064, 0.5, 0.5087], ["O", "1b", 0.4231, 0.5, 0.9853], ["O", "2c", 0.2226, 0.2294, 0.2386], ["O", "2c", 0.2803, 0.2126, 0.7285], ["O", "2c", 0.7212, 0.2909, 0.2878], ["O", "2c", 0.7764, 0.2862, 0.7926]], "relaxed_in": "r²SCAN", "starting_structure": "a calculated one from the Materials Project"}, "ground_state": {"method": "r²SCAN", "program": "dft", "energy_above_hull_meV_per_atom": 9, "magnetic_order": "none"}, "notes_on_the_results": {"notes": ["The bands have a gap of 4.12 eV, against a gap of 4.12 eV without spin–orbit coupling.", "Within 0.3 eV of their bottom, the conduction bands have minima at Γ (one valley), at Γ (one valley, 0.07 eV higher), at Γ (one valley, 0.13 eV higher) and at the zone-boundary point k = (0, 0.5, 0) (one valley, 0.22 eV higher). Here k is in the reciprocal axes of the conventional cell. Valleys with a barrier of under 15 meV between them count as one. Where two bands cross, the interpolation can make the crossing look like a valley.", "The sums count the calculated bands' states within 1.2 eV of the band edges, with BoltzTraP2's limit on the Fermi function's argument (fd._FD_XMAX) set to 60. For the second set, our script finds the mean squared velocity at each energy in bins of 0.005 meV, on up to eight randomly shifted k-meshes.", "BoltzTraP2 interpolated the bands from 834 k-points that symmetry leaves distinct, and misses further points near the edges by about 1 meV. The crystal's lattice planes lie up to 8.3 Å apart, so each k-point near a band edge was put on a line of 12 across the zone, at right angles to those planes. As a check, the sums were repeated with lines of half as many, and with a Fourier series that is smoother from one line to the next, each time with other random shifts. That changes the given tables of Seebeck coefficients and conductivities by 2% or less, with a coefficient's size taken as at least 86 μV/K and at most 500.", "The highest power factor is sought among the dopings of 10¹⁷ to 10²¹ per cm³ that give the coefficient the carriers' own sign, and leave the Fermi level within 0.5 eV of the gap. At 600 and 900 K it is still rising at one of those limits. At 300 K its coefficient is under 100 μV/K in size, so the carriers' own conduction of heat would leave a poor thermoelectric."]}, "run_times": {"this_property": ["r²SCAN+SOC single point with band energies, 3 runs (20 atoms, 36 k-points): from 40 s (bands at 52 k-points) to 5.5 min (bands at 231 k-points) on 16 vCPUs, summing to 7.4 min.", "r²SCAN+SOC single point with band energies, 3 runs (20 atoms, 36 k-points): from 2.4 min to 5.2 min (both of those: bands at 179 k-points) on 16 vCPUs (Intel Xeon), summing to 11 min.", "BoltzTraP2, band interpolation and Boltzmann transport, 3 runs (20 atoms, 44 bands): from 57 s (834 irreducible k-points) to 78 s (535 irreducible k-points) on 4 vCPUs (AMD EPYC), summing to 3.3 min.", "BoltzTraP2, band interpolation and search for valleys (20 atoms, 44 bands, 302 irreducible k-points): 4 s on 4 vCPUs (AMD EPYC).", "Together these used 5.1 vCPU-hours."]}}